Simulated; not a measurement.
{"formula": "La2Ir3ZnSn4", "space_group": "P-4m2", "property": "relaxed structure and formation energy", "method": {"name": "r²SCAN", "program": "dft", "known_error": "On alloys and other crystals with few anions or none in our tests, it missed measured formation enthalpies by 0.05 eV per atom and volumes by 1.5% on average. Its competing phases and elements may have used any of our builds. Put on one zero, their energies agreed within 0.13 meV per atom in nine of ten, but about one magnetic run in fifty ended in another state."}, "notes": ["A learned potential took the relaxation's first steps, and DFT finished it. No distortion of lower symmetry was looked for, except any that an order of spins or orbitals brings, so the crystal may be unstable against one.", "The values with spin–orbit coupling rest on a further run, with no atom moved. All the others leave it out.", "The hull is built from a list of measured and predicted phases of these elements, in the same method. Most of those were relaxed by a learned potential and then loosely by DFT, which in a few left the potential's cell as it was.", "In our tests the cohesive energies of 22 transition metals missed by 0.4 eV per atom on average, and a compound carries its elements' errors in proportion.", "The states at the Fermi level are averaged over about 0.1 eV.", "A label such as Ir1 counts that element's sites, in the structure's order.", "Our list of phases has no other structure of this formula, so none was compared.", "r²SCAN puts grey tin, the reference for Sn, about 0.1 eV per atom too far below white tin, the metal (against the real difference in Mehl et al., arXiv:2010.07168). So a metal's formation energy can be about 0.1 eV too high for each Sn atom, as our fit to measured intermetallics also finds, with a wide scatter. That changes its energy above the hull only where elemental Sn is a competing phase."], "structure": {"cell": {"a": 4.538, "c": 10.831}, "sites": [["La", "2g", 0, 0.5, 0.2516], ["Ir", "1a", 0, 0, 0], ["Ir", "2g", 0, 0.5, 0.628], ["Zn", "1b", 0.5, 0.5, 0], ["Sn", "1c", 0.5, 0.5, 0.5], ["Sn", "1d", 0, 0, 0.5], ["Sn", "2g", 0, 0.5, 0.8672]], "relaxed_in": "r²SCAN", "before_relaxation": {"source": "a calculated one from the Alexandria database", "space_group": "P-4m2", "cell": {"a": 4.551, "c": 10.961}, "sites": [["La", "2g", 0, 0.5, 0.2526], ["Ir", "1a", 0, 0, 0], ["Ir", "2g", 0, 0.5, 0.6291], ["Zn", "1b", 0.5, 0.5, 0], ["Sn", "1c", 0.5, 0.5, 0.5], ["Sn", "1d", 0, 0, 0.5], ["Sn", "2g", 0, 0.5, 0.8666]]}}, "values": {"formation_energy_eV_per_atom": -0.624, "energy_above_hull_meV_per_atom": 59, "cohesive_energy_eV_per_atom": 5.0, "band_gap_eV": 0.0, "states_at_fermi_level_per_eV_per_atom": 0.57, "unenhanced_sommerfeld_coefficient_mJ_per_K2_per_mol_of_atoms": 1.35, "density_g_per_cm3": 10.38, "volume_Å3_per_atom": 22.3, "magnetic_order": "none", "formation_energy_with_spin_orbit_eV_per_atom": -0.615, "band_gap_with_spin_orbit_eV": 0.0, "states_at_fermi_level_with_spin_orbit_per_eV_per_atom": 0.6, "dimensions_of_bonding": 3, "is_polar": false, "nearest_neighbours_Å": {"Ir–Sn": 2.59, "Zn–Sn": 2.69, "La–Sn": 3.46}, "neighbours": {"La": "8 Sn (4 at 3.46 and 4 at 3.52 Å), 6 Ir (4 at 3.46 and 2 at 3.55 Å) and 2 Zn at 3.55 Å [1 more Sn at 4.16 Å]", "Ir1": "4 Sn at 2.69 Å, 4 Zn at 3.21 Å and 4 La at 3.55 Å", "Ir2": "5 Sn (1 at 2.59 and 4 at 2.66 Å) and 4 La at 3.46 Å", "Zn": "4 Sn at 2.69 Å, 4 Ir at 3.21 Å and 4 La at 3.55 Å", "Sn1 and Sn2": "4 Ir at 2.66 Å, 4 Sn at 3.21 Å and 4 La at 3.52 Å [distorted cuboctahedron]", "Sn3": "3 Ir (1 at 2.59 and 2 at 2.69 Å), 2 Zn at 2.69 Å and 4 La at 3.46 Å"}, "lowest_mixture_of_other_formulas": [{"formula": "LaIrSn2", "space_group": "Cmcm", "share_of_atoms": 0.578, "formation_energy_eV_per_atom": -0.779, "structure_is_by_analogy": true}, {"formula": "LaIr2Sn2", "space_group": "P4/nmm", "share_of_atoms": 0.278, "formation_energy_eV_per_atom": -0.68, "structure_is_by_analogy": true}, {"formula": "Ir4Zn9", "space_group": "I4/mmm", "share_of_atoms": 0.144, "formation_energy_eV_per_atom": -0.305, "structure_is_from": "our own calculations"}], "energy_above_that_mixture_meV_per_atom": 59}, "notes_on_the_results": {"notes": ["The formation energy is relative to double hcp La, fcc Ir, hcp Zn and grey Sn.", "No lower state came from starting with parallel or opposed spins."]}, "run_times": {"relaxation_and_ground_state": ["The learned potential PET-MAD, first guess at the structure, which DFT may not use (10 atoms): 16 s on 4 vCPUs (AMD EPYC).", "r²SCAN single point, 8 runs: from 18 s (10 atoms, 144 k-points, light settings) to 1.8 min (20 atoms, 72 k-points, spin-polarised, light settings) on 4 vCPUs (Intel Xeon), summing to 7.1 min.", "r²SCAN single point (20 atoms, 72 k-points, spin-polarised, light settings): 35 s on 16 vCPUs (Intel Xeon).", "r²SCAN relaxation (10 atoms, 192 k-points, 5 steps): 29 s on 16 vCPUs (Intel Xeon).", "r²SCAN single point with band energies (10 atoms, 196 k-points, bands at 121 k-points): 20 s on 16 vCPUs (Intel Xeon).", "r²SCAN single point with density of states (10 atoms, 147 k-points, 1,176-point k-mesh for the density of states): 12 s on 16 vCPUs (Intel Xeon).", "r²SCAN+SOC single point with density of states (10 atoms, 147 k-points, 1,176-point k-mesh for the density of states): 1.7 min on 16 vCPUs (Intel Xeon).", "Together these used 83 vCPU-minutes."]}}